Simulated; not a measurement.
{"formula": "CdSiP2", "space_group": "I-42d", "property": "relaxed structure and ground state", "method": {"name": "LAK", "program": "VASP 6.6.1", "in_general": "The crystal is relaxed with density functional theory in VASP, a plane-wave PAW code, using LAK, a meta-GGA functional, with spin. DFT starts from a learned potential's guess (PET-MAD or PET-OMat) where that lies near the starting structure, and from the starting structure too where the guess goes far. A few collinear magnetic orders are tried wherever a moment survives, and the relaxation keeps the starting symmetry unless such an order lowers it. All this is at 0 K, for perfectly ordered crystals, without zero-point energy, spin–orbit coupling, a Hubbard U or long-range dispersion forces. VASP gives the energies, forces and stresses, and our own optimiser moves the atoms and the cell, with the stress corrected for the finite cutoff."}, "structure": {"cell": {"a": 5.769, "c": 10.533}, "sites": [["Cd", "4a", 0, 0, 0], ["Si", "4b", 0, 0, 0.5], ["P", "8d", 0.3009, 0.25, 0.125]], "relaxed_in": "LAK", "starting_structure": "a calculated one from the Open Quantum Materials Database", "before_relaxation": {"space_group": "I-42d", "cell": {"a": 5.714, "c": 10.494}, "sites": [["Cd", "4a", 0, 0, 0], ["Si", "4b", 0, 0, 0.5], ["P", "8d", 0.296, 0.25, 0.125]]}}, "values": {"volume_Å3_per_atom": 21.91, "density_g_per_cm3": 3.84, "formation_energy_eV_per_atom": -0.323, "band_gap_eV": 2.0, "least_direct_gap_eV": 2.0, "magnetic_order": "none"}, "notes_on_the_results": {"notes": ["Relaxed CdSiP₂: space group I-42d, 8 atoms in the primitive cell, 21.91 Å³ per atom, 3.84 g/cm³", "Neighbours: Cd has 4 P at 2.61 Å [CdP₄ tetrahedron, angles 105 to 119°]. Si has 4 P at 2.27 Å [SiP₄ tetrahedron]. P has 2 Si at 2.27 Å (119° apart) and 2 Cd at 2.61 Å. The shortest Cd–Cd distance is 3.91 Å, Cd–Si 3.91 Å and Si–Si 3.91 Å.", "Formation energy: −0.323 eV per atom, from hcp Cd (space group P6_3/mmc), Si (space group Fd-3m) and black P (space group Cmce; measured enthalpies usually start from red P or else from white P, which lies higher).", "Magnetism: no moments survive from a start with parallel spins.", "Band gap (LAK): 2.00 eV, direct, at Γ."]}, "run_times": {"this_calculation": ["VASP, LAK single point, 2 runs (8 atoms): 39 s (32 k-points, spin-polarised, light settings) and 42 s (5×5×5 k-mesh) on 4 vCPUs (Intel Xeon).", "The learned potential PET-OMat, finite-difference Hessian to precondition DFT's relaxation (8 atoms): 7 s on 4 vCPUs (AMD EPYC).", "VASP, LAK relaxation (8 atoms, 32 k-points, 4 steps): 87 s on 4 vCPUs (Intel Xeon).", "VASP, LAK single point with band energies (8 atoms, 75 k-points, bands at 49 k-points): 2.1 min on 4 vCPUs (Intel Xeon).", "Together these used 20 vCPU-minutes."]}}